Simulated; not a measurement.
{"formula": "Fe9Co7", "space_group": "Pm-3m", "property": "surface energy and work function", "of": {"face": "(1 1 1)", "terminations": ["Fe (out of 4 Fe), with FeCo3 at 0.81 Å beneath it as cut", "3 Fe (out of 4 Fe), with 4 Co at 0.82 Å beneath it as cut"]}, "method": {"name": "r²SCAN on a slab", "program": "dft", "known_error": "In our r²SCAN tests on four faces of Fe and Ni, work functions were 0.25 to 1.0 eV too low, and Fe's mean surface energy matched measurement; other magnets' are untested."}, "notes": ["The slab was started in the crystal's magnetic order, and no other was tried at the face.", "The surface stress is rough: in our test on one face of a metal, it went from 0.8 to 1.9 N/m with the mesh and the thickness.", "The moments are sizes, for each element's outermost atoms, however deep those lie. Each is within a sphere whose radius is about 0.4 of its atom's shortest bond, so a change in that bond at the face changes the value by that alone.", "The cut shares one plane's atoms unevenly between the two sides, and a face that ends in a whole plane can have very different values.", "The cut breaks 39.4 Fe–Co (2.45 to 2.84 Å), 30.5 Fe–Fe (2.46 to 2.84 Å) and 16.1 Co–Co (2.84 Å) bonds per nm², for the two new faces together.", "The slab's two sides differ, so its energy and stress are their means, and any pair of numbers is in the order of the terminations.", "The slab is bare and stoichiometric. A learned potential (PET-OMat) chose its cut and starting positions, from which r²SCAN relaxed it, with its middle held. A reconstruction may have been missed, and no other thickness was tried.", "The remaining notes are on the crystal's structure and ground state.", "r²SCAN can give a metal moments that are too large, or that the real one lacks, and can choose the wrong order."], "structure": {"cell": {"a": 5.677}, "sites": [["Fe", "1a", 0, 0, 0], ["Fe", "8g", 0.2504, 0.2504, 0.2504], ["Co", "1b", 0.5, 0.5, 0.5], ["Co", "3c", 0, 0.5, 0.5], ["Co", "3d", 0.5, 0, 0]], "relaxed_in": "r²SCAN", "starting_structure": "a calculated one from the Materials Project", "slab": {"atoms": 64, "thickness_A": 13.1, "surface_cell": {"a": 8.03, "b": 8.03, "gamma": 60.0}}}, "values": {"mean_surface_energy_J_per_m2": 3.08, "work_function_eV": [4.16, 4.15], "mean_tensile_surface_stress_averaged_over_directions_N_per_m": 2.0, "outer_atoms_move_out_from_slab_middle_A": [{"Fe": -0.17}, {"Fe": -0.13}], "moment_within_spheres_of_topmost_atoms_μB": [{"Fe": 3.18, "Co": 1.99}, {"Fe": 3.19, "Co": 1.92}], "their_moment_within_spheres_in_the_crystal_μB": [{"Fe": 3.04, "Co": 1.93}, {"Fe": 3.04, "Co": 1.94}]}, "ground_state": {"method": "r²SCAN", "program": "dft", "energy_above_hull_meV_per_atom": 0, "magnetic_order": "ferromagnetic"}, "notes_on_the_results": {"notes": ["Another cut of this face gives 2.98 J/m², as the mean of its two sides."]}, "run_times": {"this_property": ["The learned potential PET-OMat, first guess at the structure, which DFT may not use (16 atoms): 10 s on 4 vCPUs (AMD EPYC).", "The learned potential PET-OMat, screening and relaxations of candidate slabs, 3 runs (at most 96 atoms): from 32 s (1 face) to 73 s (7 faces) on 16 vCPUs (AMD EPYC), summing to 2.3 min.", "r²SCAN relaxation in a fixed cell, 2 runs (spin-polarised, cell with vacuum): 82 s (32 atoms, 49 k-points, 4 steps) and 2.0 min (48 atoms, 35 k-points, 5 steps) on 16 vCPUs.", "r²SCAN single point (48 atoms, 70 k-points, spin-polarised, cell with vacuum): 7 s on one H100 GPU.", "r²SCAN single point, 3 runs (spin-polarised): from 2.2 min (16 atoms, 1,200 k-points) to 3.6 min (16 atoms, 1,190 k-points) on 4 vCPUs (Intel Xeon), summing to 9.2 min.", "r²SCAN relaxation in a fixed cell, 2 runs (64 atoms, 25 k-points, spin-polarised, cell with vacuum): 2.7 min (6 steps) and 5.5 min (5 steps) on 16 vCPUs.", "r²SCAN single point (64 atoms, 49 k-points, spin-polarised, cell with vacuum): 8 s on one H100 GPU.", "r²SCAN single point (16 atoms, 980 k-points, spin-polarised): 2.9 min on 4 vCPUs (AMD EPYC 9R45).", "r²SCAN single point (64 atoms, 49 k-points, spin-polarised, cell with vacuum): 1.9 min on 16 vCPUs (AMD EPYC).", "Together these used 5.0 vCPU-hours and 16 s of an H100.", "These runs were for 4 cuts of its faces together."]}}